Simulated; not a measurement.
{"formula": "Ti5Fe4Co", "space_group": "P4/mmm", "property": "plasma frequency and Fermi velocity", "method": {"name": "r²SCAN", "program": "The DFT code and BoltzTraP2 26.3.1", "known_error": "In our tests on 28 metals, its plasma frequencies missed the measured ones by 13% in the median and were mostly too high, most of all in the magnets Fe and FeSn, at 1.7 and 2.6 times the measured."}, "notes": ["BoltzTraP2 interpolated the bands from 2604 irreducible k-points. The sums over the Fermi surface are at 300 K, without spin–orbit coupling. The plasma frequency is Drude's, unscreened. All electrons are taken to have one mean free path λ, which isn't calculated. Correlations that make electrons heavier are left out.", "These are the figures of the magnetic order that is given, and can change much with that order.", "The remaining notes are on the crystal's structure and ground state.", "r²SCAN puts the magnetic metals Cr, Fe and Co too low in energy beside many of their compounds, so one that has been made can seem unstable, most of all where that element is among its competing phases.", "r²SCAN can give a metal moments that are too large, or that the real one lacks, and can choose the wrong order."], "caution": "The crystal's structure or ground state is in some doubt; see the notes after the results.", "values": {"plasma_frequency_eV": 3.59, "rms_fermi_velocity_1e5_m_per_s": 3.9, "resistivity_times_mean_free_path_1e-16_ohm_m2": 16.3, "lowest_plasma_frequency_eV": 3.59, "highest_plasma_frequency_eV": 3.6, "resistivity_times_mean_free_path_along_best_axis_1e-16_ohm_m2": 16.2, "resistivity_times_mean_free_path_along_worst_axis_1e-16_ohm_m2": 16.3, "spin_polarisation_of_current_percent": 23}, "structure": {"cell": {"a": 2.946, "c": 14.914}, "sites": [["Ti", "1a", 0, 0, 0], ["Ti", "2g", 0, 0, 0.1983], ["Ti", "2g", 0, 0, 0.3972], ["Fe", "2h", 0.5, 0.5, 0.099], ["Fe", "2h", 0.5, 0.5, 0.2986], ["Co", "1d", 0.5, 0.5, 0.5]], "relaxed_in": "r²SCAN", "starting_structure": "a calculated one from the Alexandria database"}, "ground_state": {"method": "r²SCAN", "program": "dft", "energy_above_hull_meV_per_atom": 10, "magnetic_order": "ferromagnetic", "kind_of_order_is_decided_in_this_method": false}, "notes_on_the_results": {"notes": ["The plasma frequency is 3.59 eV in the ab plane and 3.60 along c, with a root mean square of 3.59.", "The resistivity times λ is 16.3 × 10⁻¹⁶ Ω m² in the ab plane and 16.2 along c, with a harmonic mean of 16.3.", "The mean plasma frequency is 2.82 eV for the majority spin and 2.23 eV for the minority spin, which add in squares. In these sums the two spins have 0.33 and 0.09 states per eV and atom, with root-mean-square velocities of 3.47 and 5.12 × 10⁵ m/s. With one relaxation time, the current's spin polarisation is 23%, in favour of the majority spin.", "The remaining notes are on the crystal's structure and ground state.", "The magnetic order is undecided, since the lowest states are too close to rank with confidence."]}, "run_times": {"this_property": ["r²SCAN single point with band energies, 14 runs (10 atoms, 676 k-points, spin-polarised): from 20 s (bands at 156 k-points) to 38 s (bands at 320 k-points) on 16 vCPUs (AMD EPYC), summing to 7.0 min.", "BoltzTraP2, band interpolation and Boltzmann transport, 5 runs (10 atoms, 19 bands): from 7 s (390 irreducible k-points) to 60 s (2,604 irreducible k-points) on 4 vCPUs (Intel Xeon), summing to 1.8 min.", "Together these used 2.0 vCPU-hours."]}}